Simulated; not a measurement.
{"formula": "La3YO6", "space_group": "Ia-3", "property": "barrier to an ion's migration", "of": {"ion": "O", "charge": -2, "mechanism": "vacancy", "path": "the easiest"}, "method": {"name": "r²SCAN in a supercell, on paths from nudged elastic bands in the learned potential PET-MAD", "program": "The DFT code, with UPET 0.3.1 and ASE 3.30 for the paths", "known_error": "For doubly charged ions in crystals without moments we have compared only four barriers with measurements, which plain r²SCAN missed by 0.1 to 0.3 eV, three of them too low."}, "notes": ["The barrier is the least energy, above the lowest form of one isolated vacancy, at which the hops that were found join into an endless path. The energy to make the vacancy, its binding to other defects, and zero-point motion are left out.", "The supercell has 80 atoms and repeats every 11.2 Å, with the crystal's lattice held. The vacancy is made by removing O²⁻, against a uniform background charge, so no polaron goes with it.", "The potential's own values come from structures that the learned potential PET-MAD relaxed and DFT didn't. The potential was trained on r²SCAN, and has no notion of charge.", "Fixed settings of the search for hops, unless a run says otherwise: BFGS relaxes the defect's forms to 0.015 eV/Å or for 150 steps, whichever comes first. A band starts with 5 to 9 images between its ends, and has springs of 1 eV/Å² and the improved tangent. FIRE moves it to 0.3 eV/Å or for 25 steps, and then, with its top image climbing and looser limits for the others, to 0.04 eV/Å or for 80 steps. A band that passes a resting place is split there. A top image that hasn't settled is then moved on its own, by BFGS. A hop is given up if its ends relax to other places, if over 0.12 eV/Å is left on its top image, or if an atom jumps over 2.2 Å between images. In a larger cell BFGS relaxes each form and saddle to 0.01 eV/Å or for 110 steps, with a saddle kept from moving along its band. Any band still running 120 minutes into the search is stopped, and so is any relaxation at 180 minutes.", "Fixed settings of DFT's correction of a hop: it takes up to 10 quasi-Newton steps, which start from the potential's force constants and move no atom over 0.2 Å. They end once the next is predicted to change the energy by under 0.02 eV, or 0.06 after the last that is allowed, and that change is added. A saddle whose first forces reach 0.15 eV/Å (rms) is also tested by a step off it, if any step is left.", "The remaining notes are on the crystal's structure and ground state.", "The gap in r²SCAN is typically 20 to 30% too narrow, by our tests."], "caution": "Some of these results are doubtful; see the notes after them.", "values": {"barrier_eV": 0.75, "path_crosses_the_crystal": "in all three directions", "hops_calculated_in_DFT": [{"between": "two O sites", "length_Å": 3.14, "saddle_above_the_lowest_form_eV": 0.43}, {"between": "two O sites", "length_Å": 2.97, "saddle_above_the_lowest_form_eV": 0.75}, {"between": "two O sites", "length_Å": 3.36, "saddle_above_the_lowest_form_eV": 0.84}, {"between": "two O sites", "length_Å": 3.58, "direction": "along ⟨110⟩", "saddle_above_the_lowest_form_eV": 1.05}], "neighbours_of_the_moving_ion": {"at_the_limiting_saddle": "1 Y at 2.15 Å and 1 La at 2.23 Å", "nearest_other_atom_there": "O at 2.95 Å", "nearest_Y_there_had_they_not_moved": "1.86 Å", "nearest_Y_when_it_is_on_its_lattice_site": "1 at 2.33 Å"}, "by_the_learned_potential_alone": {"barrier_without_size_correction_eV": 0.84, "energies_along_the_limiting_hop_without_size_correction_eV": [0.0, 0.27, 0.69, 0.84, 0.65, 0.28, 0.05], "limiting_hop_bows_by_Å": 0.2}}, "structure": {"cell": {"a": 11.192}, "sites": [["La", "24d", 0.2815, 0, 0.25], ["Y", "8a", 0, 0, 0], ["O", "48e", 0.0954, 0.1343, 0.6266]], "relaxed_in": "r²SCAN", "starting_structure": "an ordered model of a disordered alloy, made by putting other elements into a structure from the Materials Project or the Crystallography Open Database and relaxing it with the learned potential PET-OMat"}, "ground_state": {"method": "r²SCAN", "program": "dft", "energy_above_hull_meV_per_atom": 23, "magnetic_order": "none"}, "notes_on_the_results": {"notes": ["The barrier isn't corrected for the strain between the defect and its periodic copies, which is often worth 0.1 eV. The potential's correction, from a cell of 320 atoms (19.4 Å), wasn't applied, since the potential is too far from r²SCAN here. By a sum over point charges, the charge's interaction with its copies makes the barrier too high by about 0.4 eV divided by the static permittivity, which wasn't calculated.", "On the potential's vacancy and saddle, r²SCAN found forces of 0.20 eV/Å (rms). Relaxing them in r²SCAN moved atoms by up to 0.09 Å. That took 2 steps for the vacancy and 1 step for the saddle.", "In the supercell the potential has 0.84 eV for the saddle that limits its own easiest path, and on the same structures, with no atom moved, a second potential, PET-OMat, has 0.90 eV.", "The search follows a limited number of forms and hops, and can miss a lower path. Of 8 candidate hops, 6 were followed to a saddle.", "The remaining notes are on the crystal's structure and ground state.", "Another structure of this formula, one built by analogy in space group R-3, lies 20 meV per atom below the crystal."]}, "run_times": {"this_property": ["The learned potential PET-MAD, relaxations and nudged elastic bands for a vacancy's hops (79 atoms, at least 6 paths, minima and saddles relaxed again with 319 atoms): 3.5 min on 16 vCPUs (AMD EPYC).", "The learned potential PET-MAD, finite-difference Hessian to precondition DFT's steps, 5 runs (79 atoms): 67 s to 1.7 min each on 4 vCPUs (AMD EPYC), summing to 7.2 min.", "r²SCAN single point, 11 runs (79 atoms, 1 k-point, charged cell): 29 to 73 s each on 4 vCPUs, summing to 7.9 min.", "Together these used 1.9 vCPU-hours."]}}